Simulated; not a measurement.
{"step": "Ge–H + H on an anion → bare Ge + H₂, in a cell of charge +1", "site": "a dangling bond on Ge, backed by two Ge and one O", "place": "0.9 Å into the Ge from interface 1, the upper (001) face of Ge under Al₂O₃", "stack": "Al₂O₃ on Ge(001)", "series": ["H that takes the H off one passivated site (at H102, a dangling bond on Ge, backed by two Ge and one O) in a stack of Al₂O₃ on Ge(001), by that H", "the step X–H + H on an anion → bare X + H₂, in a cell of charge +1 (X is the site's own atom), at the dangling bonds in a stack of Al₂O₃ on Ge(001)"], "model": "The clean cell has 242 atoms and is 11.4 × 11.4 Å in the plane. It repeats 17 Å of Ge and 13 Å of amorphous Al₂O₃, with no vacuum. The cell is a periodic stack of 17 Å of Ge(001), at its own r²SCAN lattice in the plane, and 13 Å of amorphous Al₂O₃, of about 3.1 g/cm³. The channel's two faces have 25 Ge–O and 4 Ge–H bonds, and 2 Ge–Ge between their own atoms. The film has just enough oxygen to close every shell. The learned potentials NEP89 and PET-MAD melted the film and cooled it over about 140 ps, with restraints that kept the faces' chosen bonds, the layers and a small dipole, and kept it from crystallising. It was chosen from several such quenches for a clean gap and a weak field in the channel, in r²SCAN. r²SCAN made and undid 12 defects in it, to let it settle, and relaxed its atoms and its period. A real interface has many local structures, and this is only one model. ", "method": "Plane-wave PAW DFT in our DFT code, with waves that fade out about a cutoff of 510 eV and end at 561, the one k-point (¼, ¼, ¼) and 0.01 eV of Gaussian smearing. A model of springs sketched routes for this step, with its possible partners and the sides from which they meet. A learned potential followed those, and proposed 3 routes. The meta-GGA r²SCAN took a single point at each one's top, and relaxed the ends of each, with all atoms free in a fixed lattice. It ran a climbing-image nudged elastic band of five inner images on 2 of them, and the one with about the lowest top is given, with a preference for the named bonds and for low ends. The screened hybrid HSE06 then relaxed that route's ends and band again. The values in the double range-separated hybrid HISS are single points on HSE06's structures. A charge's periodic images are removed by this study's own solution of Komsa and Pasquarello's model for layered dielectrics. A band edge is the bulk's in the same functional, lined up by the potential in its layer. Every functional's start, top and end were solved with a search for lower electronic states. This is one step at one site of one model, and another mechanism can be lower. The energies have no vibrations, tunnelling or temperature.", "known_errors": "Against 10 measured activation energies of H₂'s reaction with dangling bonds and of the H's loss, with zero-point terms, HSE06 was 0.35 eV off on average (16% of their size). That missed our marks, but beat predicting no change between like cases. The others' mean misses were: HISS 0.36 eV (17%), r²SCAN 0.39 eV (18%). At the Si and Ge of a channel, its barriers counted from H₂ in the gas were on average 0.33 eV too low (21%), and its energies to free an H atom 0.48 eV too high (18%). Some of the measured barriers count from H₂ dissolved in the oxide, which could move that first error by 0.1 eV (6%) either way. Those are all in Si, SiGe, SiC or SiO₂, and no other material's, passivant's or step's energy was checked. This stack's HSE06 barrier for holes from Ge into amorphous Al₂O₃, as a mean over its interfaces, is 0.90 eV (28%) under one laboratory's measurement. In 162 cases drawn at random, a wider search from another seed found a top over 0.1 eV lower in r²SCAN for 11, by up to 1.05 eV (65% of its barrier). In 124 cases, VASP's r²SCAN barrier on the same structures differed by 0.01 eV on average (0.9%). A site alone was relaxed once from the clean stack's structure, with no search for lower forms. ", "notes": ["In HSE06 the step between the relaxed ends differs from its name, as Ge86–Ge94 also breaks.", "The two paths differ in whether Ge86–Ge94 changes, so some of the functionals' spread may come from that.", "In HSE06, HISS and r²SCAN the end has two holes in the stack's own bands, or on atoms further from the site. Its energy then may depend on this thin cell, so no barrier or reaction energy uses it."], "conventions": "The reaction energy is the end's less the start's. Each is this route's own local minimum, with the reactants or the products side by side, and their lowest form can lie well under it. Atoms keep their numbers in the clean stack, but for added ones and the site's own H, which follow those, and z runs across the layers. Each near atom is given in one periodic image, so a bond may cross the cell's edge. An IAO charge is an atom's charge in our DFT code's intrinsic atomic orbitals. This thin cell's gap is wider than the bulk's, so it can hold a carrier on atoms that it would leave in a thick layer.", "bonds_in_HSE06": {"broken": ["Ge86–Ge94", "Ge91–H243", "O103–Al133", "O182–H244"], "formed": ["Al133–O182", "Al160–O234", "Al161–O198", "H243–H244"]}, "barrier_eV": {"HSE06": 1.8, "HISS": 2.09, "r²SCAN": 1.66}, "eV over the neutral dangling bond alone, H₂ in the gas and a hole at the valence edge of Ge": {"start": {"HSE06": -1.17, "HISS": -1.54, "r²SCAN": -0.86}, "top": {"HSE06": 0.64, "HISS": 0.55, "r²SCAN": 0.8}}, "agreement_of_the_functionals": {"spread_of_the_barrier": "0.43 eV, or 24% of HSE06's barrier"}, "paths": {"HSE06": {"distance_along_it_angstrom": [0.0, 1.77, 3.11, 4.57, 6.23, 7.23, 8.58], "uncorrected_energy_eV": [0.0, 0.39, 1.83, 1.64, 1.69, 1.71, 1.61], "lengths_angstrom": {"Ge86–Ge94": [2.67, 2.65, 2.64, 2.67, 2.66, 2.72, 3.04], "Ge91–H243": [1.53, 1.56, 1.91, 2.8, 3.99, 3.46, 3.72], "O103–Al133": [1.91, 3.52, 3.64, 3.75, 3.75, 3.73, 3.75], "Al133–O182": [3.45, 2.16, 1.89, 1.83, 1.83, 1.83, 1.84], "Al160–O234": [2.66, 1.99, 2.04, 2.05, 2.04, 2.04, 2.05], "Al161–O198": [2.69, 2.24, 2.31, 2.31, 2.31, 2.28, 2.24], "O182–H244": [0.96, 0.97, 1.57, 2.45, 2.48, 3.01, 2.58], "H243–H244": [2.37, 2.11, 0.85, 0.75, 0.74, 0.75, 0.75]}}, "r²SCAN": {"distance_along_it_angstrom": [0.0, 1.09, 2.28, 3.35, 4.78, 6.31, 7.35], "uncorrected_energy_eV": [0.0, 0.34, 0.45, 1.69, 1.49, 1.19, 1.13], "lengths_angstrom": {"Ge91–H243": [1.53, 1.53, 1.55, 1.92, 2.8, 2.91, 3.76], "O103–Al133": [1.9, 2.72, 3.49, 3.65, 3.75, 3.76, 3.74], "Al133–O182": [3.45, 3.11, 2.11, 1.9, 1.84, 1.85, 1.84], "Al160–O234": [2.67, 2.05, 2.0, 2.04, 2.05, 2.04, 2.04], "Al161–O198": [2.69, 2.53, 2.24, 2.31, 2.31, 2.23, 2.24], "O182–H244": [0.96, 0.97, 0.97, 1.59, 2.41, 2.57, 2.57], "H243–H244": [2.38, 2.29, 1.95, 0.84, 0.75, 0.74, 0.74]}}}, "hydrogen's_vibrations_in_r²SCAN": {"moving_atoms_with_all_others_held": ["H243", "H244"], "harmonic_modes_per_cm": {"start": [414, 605, 669, 967, 2100, 3674], "top": ["75i", 389, 840, 949, 1132, 2755], "end": [195, 221, 286, 349, 423, 4375]}, "zero_point_energy_to_add_eV": {"barrier": {"H": -0.147, "D": -0.104}, "reverse_barrier": {"H": 0.013, "D": 0.009}, "reaction_energy": {"H": -0.16, "D": -0.113}}}, "rates": {"about": "Estimates as (kT/h) exp(−barrier/kT), with any zero-point term above, and with no entropy or tunnelling. They are for atoms that already lie as at that end, so the supply of a reactant isn't in them. A barrier under 0.15 eV has none, nor has a path with no top between its ends, or an end that is held or that lies over a dip. The isotope ratio is from the harmonic partition functions of the modes above. An error of 0.1 eV is a factor of 18 at 125 °C, and of 6 at 400 °C.", "forward at 125 °C": {"log10_per_second": {"HSE06": -8.0, "HISS": -11.7, "r²SCAN": -6.2}, "spread_in_decades": 5.5, "rate_over_that_with_D_for_every_moving_H": 3.9}, "forward at 400 °C": {"log10_per_second": {"HSE06": 0.8, "HISS": -1.4, "r²SCAN": 1.8}, "spread_in_decades": 3.2, "rate_over_that_with_D_for_every_moving_H": 2.4}}, "electrons_in_HSE06": {"gap of Ge, eV": 0.67, "start": {"iao_charges": {"H243": -0.06, "H244": 0.42, "Ge91": 0.5, "O182": -0.78}}, "top": {"iao_charges": {"H243": -0.07, "H244": 0.18, "Ge91": 0.65, "O182": -0.85}, "localised orbitals over the valence edge of Ge": [{"eV": 0.72, "spin": "both", "filling": 0.0, "largest_shares": {"Ge91": 0.12, "H243": 0.04, "H244": 0.04, "Ge66": 0.03}}]}, "end": {"iao_charges": {"H243": 0.0, "H244": 0.02, "Ge91": 0.22, "O182": -0.9}}}, "ends_in_HSE06": {"start": [{"atom": "H243", "bonds_angstrom": {"Ge91": 1.532}}, {"atom": "H244", "bonds_angstrom": {"O182": 0.961}}, {"atom": "Ge91", "bonds_angstrom": {"H243": 1.532, "O99": 1.858, "Ge88": 2.407, "Ge81": 2.42}, "bond_angles_degrees": [101.9, 102.6, 103.5, 112.0, 112.8, 121.0]}, {"atom": "O182", "bonds_angstrom": {"H244": 0.961, "Al161": 1.829, "Al242": 1.857}, "bond_angles_degrees": [108.2, 113.9, 127.8]}], "end": [{"atom": "H243", "bonds_angstrom": {"H244": 0.745}}, {"atom": "H244", "bonds_angstrom": {"H243": 0.745}}, {"atom": "Ge91", "bonds_angstrom": {"O99": 2.011, "Ge88": 2.461, "Ge81": 2.462}, "bond_angles_degrees": [96.9, 99.0, 107.4]}, {"atom": "O182", "bonds_angstrom": {"Al161": 1.821, "Al242": 1.839, "Al133": 1.842}, "bond_angles_degrees": [102.1, 118.7, 122.2]}]}, "near_atoms_in_HSE06_angstrom": {"start": {"H244": [-0.98, 0.16, 1.04], "H243": [0.57, -0.37, -0.67], "O182": [-0.32, 0.37, 1.7], "Al133": [2.77, 1.45, 0.59], "Ge91": [1.2, 0.25, -1.92], "Al161": [0.55, -1.1, 2.36], "O198": [2.69, -0.31, 0.93], "O99": [2.41, 1.46, -1.2], "O223": [0.86, -2.46, 1.2], "Al242": [-0.86, 1.88, 2.63], "O130": [-2.45, 2.08, 1.58], "O134": [-0.79, -2.02, 3.01], "Ge88": [-0.33, 1.71, -3.08], "O98": [-2.96, 1.55, -1.08], "O206": [1.9, 2.59, 1.49], "Al237": [2.66, -2.39, 0.76], "O105": [-1.84, -3.29, 0.31], "O178": [1.84, -0.56, 3.4], "O200": [-0.49, 3.58, 2.1], "Ge81": [2.6, -1.31, -3.13], "O231": [0.51, 1.74, 3.89], "Ge94": [-2.6, -3.14, -1.39], "Al156": [-3.98, 1.79, 0.71], "Al160": [-2.06, 3.82, 1.23], "O211": [-1.87, 1.41, 4.08], "O207": [-3.95, -1.68, 1.97], "O106": [-4.76, 0.25, -0.07], "Al238": [2.15, 1.09, 4.04], "Ge86": [-0.39, -4.0, -2.62], "O131": [-4.15, -2.46, -0.39], "O234": [-4.42, 3.41, 0.08], "O103": [4.12, 2.66, 0.01]}, "top, those over 0.1 Å from the start": {"H244": [0.0, 0.0, 0.0], "H243": [0.09, -0.35, -0.77], "O182": [0.22, 0.54, 1.46], "Al133": [1.9, 1.14, 0.84], "Ge91": [1.26, 0.41, -2.08], "Al161": [0.67, -1.09, 2.28], "O198": [2.53, -0.54, 1.01], "O99": [2.27, 1.45, -0.96], "O223": [0.88, -2.57, 1.2], "Al242": [-0.77, 1.8, 2.54], "O130": [-2.39, 1.93, 1.59], "O134": [-0.78, -1.9, 2.9], "Ge88": [-0.44, 1.76, -3.13], "O98": [-3.08, 1.62, -1.11], "O206": [2.1, 2.7, 1.44], "Al237": [2.67, -2.5, 0.81], "O178": [1.88, -0.66, 3.48], "O231": [0.6, 1.69, 3.88], "Al160": [-2.19, 3.74, 1.21], "O211": [-1.78, 1.35, 4.03], "Al238": [2.2, 0.98, 4.13], "O234": [-4.06, 3.52, 0.42], "O103": [4.41, 3.53, -0.29]}, "end, those over 0.1 Å from the start": {"H244": [-1.49, -0.4, -0.08], "H243": [-2.1, -0.73, 0.2], "O182": [0.21, 0.59, 1.58], "Al133": [1.79, 1.13, 0.8], "Ge91": [1.06, 0.07, -1.61], "Al161": [0.66, -1.05, 2.25], "O198": [2.48, -0.55, 1.06], "O99": [2.39, 1.43, -0.94], "O223": [0.86, -2.58, 1.2], "Al242": [-0.75, 1.81, 2.56], "O130": [-2.4, 1.95, 1.6], "O134": [-0.78, -1.9, 2.89], "Ge88": [-0.25, 1.6, -3.02], "O98": [-3.11, 1.67, -1.14], "O206": [2.07, 2.7, 1.39], "O105": [-1.88, -3.36, 0.25], "O178": [1.86, -0.67, 3.52], "Ge81": [2.54, -1.22, -3.09], "O231": [0.62, 1.76, 3.95], "Ge94": [-2.77, -3.16, -1.34], "Al160": [-2.18, 3.74, 1.2], "O211": [-1.77, 1.35, 4.04], "Al238": [2.19, 0.98, 4.15], "Ge86": [-0.28, -4.06, -2.83], "O234": [-4.07, 3.54, 0.44], "O103": [4.42, 3.54, -0.35]}}, "other_routes_in_r²SCAN": ["Its top lies 0.02 eV over the given one's."], "run_times": ["r²SCAN relaxation in our DFT code (242 atoms): 102 s on 16 vCPUs (AMD EPYC).", "r²SCAN single point with a search for lower states in our DFT code, 5 runs (241 to 243 atoms): 150 to 635 s each on 16 vCPUs (AMD EPYC, Intel Xeon, Intel Xeon 6975P-C).", "sketches of the reaction's routes from a model of springs: 4 s on 2 vCPUs (AMD EPYC).", "searches for saddles and their ends with a learned potential, and not DFT (243 atoms): 24 s on one shared H100.", "r²SCAN single point in our DFT code, 3 runs (243 atoms): 67 to 155 s each on 16 vCPUs (AMD EPYC 9755, AMD EPYC 9R45, Intel Xeon).", "r²SCAN relaxation of a reaction's end in our DFT code, 7 runs (241 to 243 atoms): 115 to 746 s each on 16 vCPUs (AMD EPYC, AMD EPYC 9755, AMD EPYC 9R45, Intel Xeon).", "r²SCAN elastic band in our DFT code, 2 runs (243 atoms): 951 to 1,568 s each on 32 vCPUs (AMD EPYC, Intel Xeon).", "HSE06 relaxation in our DFT code (242 atoms): 231 s on 32 vCPUs (AMD EPYC).", "HSE06 single point with a search for lower states in our DFT code, 5 runs (241 to 243 atoms): 46 to 52 s each on one H100.", "HSE06 relaxation of a reaction's end in our DFT code, 2 runs (241 to 243 atoms): 367 to 524 s each on 32 vCPUs (AMD EPYC, Intel Xeon).", "HSE06 relaxation of a reaction's end in our DFT code (243 atoms): 23 s on one H100.", "HSE06 elastic band in our DFT code (243 atoms): 232 s on one H100.", "HISS single point with a search for lower states in our DFT code, 4 runs (241 to 243 atoms): 61 to 72 s each on one H100.", "HISS single point with a search for lower states in our DFT code (242 atoms): 83 s on one H200.", "r²SCAN displacements of hydrogen in our DFT code, 3 runs (243 atoms): 721 to 1,827 s each on 16 vCPUs (AMD EPYC, Intel Xeon, Intel Xeon 6975P-C)."]}